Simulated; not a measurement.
{"formula": "SrHfS3", "space_group": "Pnma", "property": "surface energy and band edges", "of": {"face": "(1 0 0)", "termination": "2 S, with Sr at 0.86 Å beneath it as cut"}, "method": {"name": "r²SCAN on a slab, with HSE06 for the band edges that are marked so", "program": "dft", "known_error": "In our tests on ten faces, ionisation energies were on average 0.4 eV off in HSE06 and 0.8 in r²SCAN, and up to 1.1 and 1.7 too low (MgO), and seven faces' affinities 0.3 and 0.4 eV off on average, and up to 0.9 and 1.2; the surface energy is untested."}, "notes": ["The cut breaks 9.1 Sr–S (2.98 to 3.17 Å) and 6.1 Hf–S (2.55 Å) bonds per nm², for the two new faces together.", "The slab is bare and stoichiometric. A learned potential (PET-OMat) chose its cut and starting positions, from which r²SCAN relaxed it, with its middle held. A reconstruction may have been missed.", "The remaining notes are on the crystal's structure and ground state.", "The gap in r²SCAN is typically 20 to 30% too narrow, by our tests.", "With spin–orbit coupling a gap in r²SCAN is usually too narrow, so it needn't be nearer the real one than the gap without."], "caution": "The crystal's structure or ground state is in some doubt; see the notes after the results.", "structure": {"cell": {"a": 7.088, "b": 9.746, "c": 6.741}, "sites": [["Sr", "4c", 0.0768, 0.25, 0.4768], ["Hf", "4a", 0, 0, 0], ["S", "4c", 0.4823, 0.25, 0.5941], ["S", "8d", 0.1981, 0.548, 0.694]], "relaxed_in": "r²SCAN", "starting_structure": "a calculated one from the Materials Project", "slab": {"atoms": 60, "thickness_A": 21.3, "surface_cell": {"a": 6.74, "b": 9.75, "gamma": 90.0}}}, "values": {"surface_energy_J_per_m2": 0.66, "ionisation_energy_eV": 6.4, "electron_affinity_eV": 4.58, "ionisation_energy_hse06_eV": 6.75, "electron_affinity_hse06_eV": 4.42, "gap_at_face_eV": 1.82, "tensile_surface_stress_averaged_over_directions_N_per_m": 0.6, "outer_atoms_move_out_from_slab_middle_A": {"S": -0.15}}, "ground_state": {"method": "r²SCAN", "program": "dft", "energy_above_hull_meV_per_atom": 7, "magnetic_order": "none"}, "notes_on_the_results": {"notes": ["The values leave out spin–orbit coupling, which takes the crystal's gap from 1.82 to 1.71 eV, and can move both band edges.", "The remaining notes are on the crystal's structure and ground state.", "The crystal lies 7 meV per atom above another structure of this formula, one from OQMD in space group Pnma too but with its atoms arranged differently."]}, "run_times": {"this_property": ["The learned potential PET-OMat, first guess at the structure, which DFT may not use (20 atoms): 10 s on 4 vCPUs (AMD EPYC).", "The learned potential PET-OMat, screening and relaxations of candidate slabs, 3 runs (at most 128 atoms): from 62 s (1 face) to 6.3 min (13 faces) on 16 vCPUs, summing to 9.0 min.", "r²SCAN relaxation in a fixed cell, 6 runs (cell with vacuum): from 32 s (40 atoms, 6 k-points, 4 steps) to 85 s (60 atoms, 9 k-points, 6 steps) on 16 vCPUs (AMD EPYC), summing to 5.2 min.", "r²SCAN single point, 7 runs (9 k-points, cell with vacuum): from 20 s (40 atoms) to 46 s (60 atoms) on 16 vCPUs (AMD EPYC), summing to 3.9 min.", "r²SCAN single point, 6 runs: from 18 s (20 atoms, 3×3×3 k-mesh) to 71 s (40 atoms, 4 k-points, cell with vacuum) on 4 vCPUs (AMD EPYC), summing to 4.4 min.", "r²SCAN single point with band energies, 3 runs (60 atoms, 9 k-points, cell with vacuum): from 1.8 min (bands at 16 k-points) to 2.3 min (bands at 14 k-points) on 16 vCPUs (AMD EPYC), summing to 6.2 min.", "r²SCAN single point with band energies, 2 runs (20 atoms, bands at 1 k-point): 17 s (3×3×3 k-mesh) and 20 s (24 k-points) on 4 vCPUs (AMD EPYC).", "HSE06 single point with band energies (20 atoms, 24 k-points, bands at 5 k-points): 46 s on 16 vCPUs (AMD EPYC).", "HSE06 single point, 3 runs (40 atoms, 4 k-points, cell with vacuum): 15 to 19 min each on 16 vCPUs, summing to 50 min.", "Together these used 20 vCPU-hours.", "These runs were for 3 cuts of its faces together."]}}